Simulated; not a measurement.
{"formula": "Ni6PtGa", "space_group": "P-6m2", "property": "relaxed structure and formation energy", "method": {"name": "r²SCAN", "program": "dft", "known_error": "On magnetic metals in our tests, it missed measured formation enthalpies by 0.08 eV per atom and volumes by 2% on average. Its competing phases and elements may have used any of our builds. Put on one zero, their energies agreed within 0.13 meV per atom in nine of ten, but about one magnetic run in fifty ended in another state."}, "notes": ["A learned potential took the relaxation's first steps, and DFT finished it. No distortion of lower symmetry was looked for, except any that an order of spins or orbitals brings, so the crystal may be unstable against one.", "The values with spin–orbit coupling rest on a further run, with no atom moved and the spins started along c. All the others leave it out.", "The hull is built from a list of measured and predicted phases of these elements, in the same method. Most of those were relaxed by a learned potential and then loosely by DFT, which in a few left the potential's cell as it was.", "In our tests the cohesive energies of 22 transition metals missed by 0.4 eV per atom on average, and a compound carries its elements' errors in proportion.", "The states at the Fermi level are averaged over about 0.1 eV.", "A label such as Ni1 counts that element's sites, in the structure's order.", "The formation energy is relative to ferromagnetic fcc Ni, fcc Pt and α-Ga.", "Our list of phases has no other structure of this formula, so none was compared.", "r²SCAN can give a metal moments that are too large, or that the real one lacks, and can choose the wrong order."], "values": {"formation_energy_eV_per_atom": -0.139, "energy_above_hull_meV_per_atom": 56, "cohesive_energy_eV_per_atom": 4.69, "band_gap_eV": 0.0, "states_at_fermi_level_per_eV_per_atom": 1.18, "unenhanced_sommerfeld_coefficient_mJ_per_K2_per_mol_of_atoms": 2.79, "density_g_per_cm3": 11.12, "volume_Å3_per_atom": 11.52, "magnetic_order": "ferromagnetic", "kind_of_order_is_decided_in_this_method": true, "net_moment_μB_per_formula_unit": 3.72, "formation_energy_with_spin_orbit_eV_per_atom": -0.141, "band_gap_with_spin_orbit_eV": 0.0, "states_at_fermi_level_with_spin_orbit_per_eV_per_atom": 1.18, "dimensions_of_bonding": 3, "is_polar": false, "nearest_neighbours_Å": {"Ni–Ni": 2.48, "Ni–Ga": 2.53, "Ni–Pt": 2.53}, "neighbours": {"Ni1": "8 Ni (2 at 2.48, 4 at 2.52 and 2 at 2.59 Å), 2 Pt at 2.53 Å and 2 Ga at 2.56 Å [anticuboctahedron]", "Ni2": "8 Ni (2 at 2.49, 4 at 2.52 and 2 at 2.57 Å), 2 Ga at 2.53 Å and 2 Pt at 2.55 Å [anticuboctahedron]", "Pt": "12 Ni (6 at 2.53 and 6 at 2.55 Å) [anticuboctahedron]", "Ga": "12 Ni (6 at 2.53 and 6 at 2.56 Å) [anticuboctahedron]"}, "shortest_distances_of_other_pairs_Å": {"Pt–Ga": 3.58}, "lowest_mixture_of_other_formulas": [{"formula": "Ni2PtGa", "space_group": "P4/mmm", "share_of_atoms": 0.5, "formation_energy_eV_per_atom": -0.391, "structure_is_from": "the Materials Project"}, {"formula": "Ni", "share_of_atoms": 0.5}], "energy_above_that_mixture_meV_per_atom": 56}, "structure": {"cell": {"a": 5.062, "c": 4.152}, "sites": [["Ni", "3j", 0.5037, 0.4963, 0], ["Ni", "3k", 0.8306, 0.1694, 0.5], ["Pt", "1a", 0, 0, 0], ["Ga", "1d", "1/3", "2/3", 0.5]], "relaxed_in": "r²SCAN", "before_relaxation": {"source": "a calculated one from the Alexandria database", "space_group": "P-6m2", "cell": {"a": 5.116, "c": 4.196}, "sites": [["Ni", "3j", 0.5029, 0.4971, 0], ["Ni", "3k", 0.8302, 0.1698, 0.5], ["Pt", "1a", 0, 0, 0], ["Ga", "1d", "1/3", "2/3", 0.5]]}}, "run_times": {"relaxation_and_ground_state": ["The learned potential PET-OMat, first guess at the structure, which DFT may not use (8 atoms): 9 s on 4 vCPUs (Intel Xeon).", "r²SCAN single point, 9 runs (8 atoms): from 11 s (640 k-points, light settings) to 52 s (640 k-points, spin-polarised, light settings) on 4 vCPUs (Intel Xeon), summing to 4.6 min.", "r²SCAN single point, 7 runs (16 atoms, spin-polarised): from 8 s (320 k-points, light settings) to 79 s (600 k-points) on 16 vCPUs, summing to 5.0 min.", "r²SCAN relaxation, 4 runs (spin-polarised): from 13 s (8 atoms, 1,200 k-points, 4 steps) to 41 s (16 atoms, 210 k-points, 4 steps) on 16 vCPUs, summing to 1.7 min.", "r²SCAN single point with band energies (8 atoms, 1,200 k-points, bands at 209 k-points, spin-polarised): 13 s on 16 vCPUs (AMD EPYC).", "r²SCAN single point with density of states (8 atoms, 252 k-points, 2,016-point k-mesh for the density of states, spin-polarised): 68 s on 4 vCPUs (Intel Xeon).", "r²SCAN+SOC single point with density of states (8 atoms, 252 k-points, 2,016-point k-mesh for the density of states): 53 s on 16 vCPUs (Intel Xeon).", "Together these used 2.5 vCPU-hours."]}}